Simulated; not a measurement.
{"formula": "PbBi2TeO8", "space_group": "Cmmm", "property": "electric field gradients and quadrupole couplings", "method": {"name": "r²SCAN", "program": "dft", "known_error": "In our tests on 74 crystals, 83 quadrupole couplings of various elements lay typically 10% from the measured ones, and within 25% four times in five, though small ones can be far off."}, "notes": ["The gradients are for atoms at rest. Vzz is the tensor's principal value of largest size. A coupling is the size of eQVzz/h, for the isotope's tabulated quadrupole moment Q (Stone, IAEA, INDC(NDS)-0833, 2021, and for Bi arXiv:2503.19488). A site's number counts its element's sites in the structure's order. The gradients are calculated with harder PAW data than usual, which can change the gradients at elements other than Bi by about a tenth.", "Spin–orbit coupling is left out, which can move the gradients at and beside Pb, Bi and Te. In our tests it moved some heavy elements' by next to nothing, and Bi's in Bi₂Se₃ by over half."], "caution": "Some of these results are doubtful; see the notes after them.", "structure": {"cell": {"a": 7.1, "b": 7.308, "c": 6.848}, "sites": [["Pb", "2a", 0, 0, 0], ["Bi", "4l", 0, 0.5, 0.2564], ["Te", "2d", 0, 0, 0.5], ["O", "4g", 0.2894, 0, 0], ["O", "4h", 0.2706, 0, 0.5], ["O", "8n", 0, 0.1775, 0.2848]], "relaxed_in": "r²SCAN", "starting_structure": "a calculated one from the Alexandria database"}, "values": {"sites": {"Pb": {"Vzz_1e21_V_per_m2": -57.1, "asymmetry": 0.82}, "Bi": {"Vzz_1e21_V_per_m2": -7.54, "asymmetry": 0.94, "Vzz_axis": "along c", "isotope": "209Bi", "quadrupole_coupling_size_MHz": 77.0, "highest_NQR_line_MHz": 11.9}, "Te": {"Vzz_1e21_V_per_m2": 5.4, "asymmetry": 0.14}, "O1": {"Vzz_1e21_V_per_m2": 13.4, "asymmetry": 0.33, "isotope": "17O", "quadrupole_coupling_size_MHz": 8.27, "highest_NQR_line_MHz": 2.43}, "O2": {"Vzz_1e21_V_per_m2": 13.4, "asymmetry": 0.49, "isotope": "17O", "quadrupole_coupling_size_MHz": 8.27, "highest_NQR_line_MHz": 2.38}, "O3": {"Vzz_1e21_V_per_m2": 11.7, "asymmetry": 0.97, "isotope": "17O", "quadrupole_coupling_size_MHz": 7.23, "highest_NQR_line_MHz": 1.92}}}, "ground_state": {"method": "r²SCAN", "program": "dft", "energy_above_hull_meV_per_atom": 94, "magnetic_order": "none"}, "notes_on_the_results": {"notes": ["By Löwdin's projections, Bi's p orbital along the axis of Vzz holds 0.51 electrons, and the two across it 0.50 each on average. These counts move charge from anions to cations, so they compare only between sites with like neighbours, and to about 0.03 electron. In our tests an imbalance of under 0.2 electron followed the gradient poorly.", "Where the asymmetry is near 1, Vzz's sign and axis say little.", "The remaining notes are on the crystal's structure and ground state.", "At its size, the gap in r²SCAN is typically 20 to 40% too narrow, by our tests, and can be under half the real one."]}, "run_times": {"this_property": ["r²SCAN single point with electric field gradients (12 atoms, 216 k-points, 800 eV cutoff): 29 s on 4 vCPUs (Intel Xeon).", "r²SCAN single point (12 atoms, 216 k-points): 19 s on 4 vCPUs (Intel Xeon).", "Together these used 3.2 vCPU-minutes."]}}